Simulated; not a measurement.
{"material": "amorphous Hf₀.₈Ga₀.₂O₁.₉ on 4H-SiC", "family": "amorphous insulators on GaN and silicon carbide", "design": {"channel": "4H-SiC", "host": "Hf", "guest": "Ga", "share": 0.2, "nitrogen": 0}, "what": "one cell of amorphous Hf₀.₈Ga₀.₂O₁.₉", "formula": "Ga8Hf32O76", "method": "Quenched from the melt with the learned potential PET-MAD, which also gave the vibrations, and relaxed with its cell in r²SCAN (our DFT code). The gap with vibrations is from one snapshot, so its difference from the gap at rest is noisy. A gap is at Γ. It passes over one filled level for every 20 anions, and up to as many empty ones that are spread over fewer than ten atoms. The optical permittivity is from r²SCAN in VASP.", "check_against_measurements": {"summary": "Barriers for holes were compared with 18 photoemission values from three groups, mostly of simple oxides on GaN. A change of insulator within one group's values was 0.63 eV off, against 1.03 eV for predicting no change, but among the metal oxides alone it was hardly better than predicting no change. Barriers for electrons failed the same check (1.6 eV off, no better than no change), and oxynitrides, the interface's own dipole and the other properties are unchecked.", "properties": {"barrier for holes": {"bar": "missed, with an error in a change of 0.63 eV, where 0.5 was allowed and predicting no change gives 1.03", "least_change_taken_as_resolved": "0.65 eV"}}, "failed": {"barrier for electrons": "an error in a change of 1.63 eV, against a bar of 0.50 and 1.60 for predicting no change"}}, "known_limit": "Against 12 measured cases on GaN and SiC, ten of this method's conduction edges were within about 0.8 eV, as often high as low. MgO's was about 3 eV too low, and that of an oxide of Al and Ti 1.5 eV too high. So a change in the barrier for electrons between insulators was no better than predicting none.", "caveats": ["By our own rule, a cell is partly crystallised if its cations' strongest Bragg peak is over half a perfect crystal's. Glassy ones have 0.15 to 0.4 of it, and some lie between.", "The hybrid's gaps of these glasses can miss those of real films by about 2 eV either way. Silica's is 9.9 eV against a measured 8.9 (Afanas'ev and Stesmans, 2000), and MgO's barriers on GaN are 2.3 eV for holes and 0.1 for electrons, against a measured 1.2 and 2.8 (Supardan and colleagues, 2019)."], "quench_ps": 13.8, "partly_crystallised": false, "density_g_cm3": 8.603, "optical_permittivity_zz": 4.108, "gap_ev": {"r2scan": 4.324, "hse06": 5.399, "dielectric_dependent_pbe0": 6.086, "dielectric_dependent_pbe0_with_vibrations": 5.812}, "cations": {"Ga": {"anions_around": 4.5, "median_bond_angstrom": 1.904}, "Hf": {"anions_around": 6.562, "median_bond_angstrom": 2.117}}, "largest_force_left_ev_angstrom": 0.054, "structure_from_learned_potential": {"lattice_angstrom": [[11.327, 0.0, 0.0], [0.0, 11.327, 0.0], [0.0, 0.0, 11.327]], "sites_fractional": [["O", 0.2461, 0.0942, 0.1953], ["O", 0.2381, 0.0934, 0.7403], ["O", 0.3508, 0.6537, 0.6637], ["O", 0.7053, 0.6391, 0.5607], ["O", 0.8436, 0.3811, 0.0809], ["O", 0.5211, 0.2062, 0.5295], ["O", 0.0454, 0.9814, 0.751], ["Hf", 0.8397, 0.2676, 0.5766], ["O", 0.9009, 0.5191, 0.638], ["O", 0.1694, 0.4883, 0.6346], ["O", 0.629, 0.2581, 0.8909], ["O", 0.2189, 0.8941, 0.0582], ["O", 0.2633, 0.8343, 0.7805], ["O", 0.8277, 0.3885, 0.4399], ["Hf", 0.5595, 0.7068, 0.0711], ["O", 0.9219, 0.2586, 0.2645], ["Hf", 0.9311, 0.526, 0.4594], ["Hf", 0.5135, 0.6704, 0.5631], ["O", 0.8143, 0.9848, 0.172], ["O", 0.1472, 0.3002, 0.7881], ["O", 0.3925, 0.4361, 0.1016], ["Hf", 0.3788, 0.1183, 0.6027], ["Hf", 0.5453, 0.1728, 0.3489], ["Hf", 0.8962, 0.6993, 0.9353], ["Hf", 0.6119, 0.1719, 0.0653], ["O", 0.5514, 0.5231, 0.6784], ["Hf", 0.5282, 0.4116, 0.9517], ["O", 0.0787, 0.0626, 0.5227], ["O", 0.9113, 0.4939, 0.2711], ["Ga", 0.1107, 0.0157, 0.1415], ["Hf", 0.7678, 0.3641, 0.2468], ["Hf", 0.3938, 0.7113, 0.837], ["O", 0.488, 0.6337, 0.2042], ["O", 0.1688, 0.2796, 0.3395], ["O", 0.9011, 0.3223, 0.7865], ["O", 0.6868, 0.5266, 0.2488], ["Ga", 0.0423, 0.3666, 0.2639], ["O", 0.3742, 0.3968, 0.5917], ["O", 0.6555, 0.0172, 0.7341], ["O", 0.261, 0.5853, 0.8639], ["Hf", 0.0856, 0.1662, 0.6713], ["O", 0.6125, 0.3456, 0.372], ["Ga", 0.5737, 0.1143, 0.8241], ["O", 0.2377, 0.2119, 0.5433], ["O", 0.8158, 0.8812, 0.9097], ["Ga", 0.8638, 0.005, 0.0082], ["O", 0.5433, 0.7674, 0.7408], ["O", 0.4421, 0.2431, 0.9972], ["O", 0.0184, 0.3143, 0.5814], ["Hf", 0.5504, 0.3869, 0.5477], ["Hf", 0.498, 0.4734, 0.2759], ["Hf", 0.8189, 0.6409, 0.2175], ["Ga", 0.6778, 0.9134, 0.2345], ["O", 0.4774, 0.1118, 0.1748], ["O", 0.7998, 0.8542, 0.6152], ["O", 0.3665, 0.7456, 0.4704], ["O", 0.444, 0.1799, 0.7555], ["Hf", 0.2252, 0.3894, 0.4817], ["O", 0.2196, 0.2948, 0.0161], ["O", 0.3705, 0.3973, 0.8501], ["Hf", 0.1187, 0.7503, 0.1019], ["Hf", 0.0285, 0.4411, 0.7438], ["O", 0.248, 0.6291, 0.1063], ["O", 0.0448, 0.072, 0.2884], ["O", 0.3808, 0.0814, 0.4085], ["O", 0.5, 0.5939, 0.9389], ["Hf", 0.9491, 0.9536, 0.5997], ["Ga", 0.2079, 0.561, 0.2635], ["O", 0.0272, 0.0365, 0.0017], ["O", 0.5814, 0.8136, 0.4812], ["O", 0.9049, 0.9345, 0.4189], ["O", 0.0376, 0.8753, 0.1992], ["O", 0.3736, 0.9438, 0.5886], ["Hf", 0.1933, 0.1032, 0.3853], ["O", 0.9052, 0.1192, 0.6581], ["Ga", 0.7492, 0.7733, 0.4698], ["O", 0.6096, 0.3561, 0.1081], ["Hf", 0.0551, 0.8336, 0.3735], ["O", 0.0526, 0.7942, 0.9342], ["O", 0.5193, 0.5346, 0.4459], ["Hf", 0.7013, 0.8538, 0.7631], ["O", 0.7747, 0.6843, 0.8019], ["O", 0.2136, 0.9124, 0.408], ["O", 0.1277, 0.6958, 0.2905], ["O", 0.6955, 0.4631, 0.88], ["O", 0.0902, 0.4818, 0.4033], ["Hf", 0.404, 0.9576, 0.0791], ["O", 0.9015, 0.693, 0.4041], ["O", 0.136, 0.4492, 0.1614], ["Hf", 0.2549, 0.8114, 0.5937], ["O", 0.9814, 0.5532, 0.8702], ["Hf", 0.1617, 0.9469, 0.8805], ["O", 0.419, 0.2971, 0.2906], ["O", 0.3899, 0.8812, 0.2353], ["O", 0.5834, 0.878, 0.1133], ["O", 0.0755, 0.8123, 0.5627], ["O", 0.7875, 0.1537, 0.4551], ["Hf", 0.2487, 0.4762, 0.0109], ["Hf", 0.4334, 0.9009, 0.3983], ["Hf", 0.8001, 0.3217, 0.9285], ["Hf", 0.2983, 0.2194, 0.866], ["O", 0.5939, 0.9956, 0.3477], ["Ga", 0.3131, 0.4933, 0.7193], ["O", 0.7009, 0.3583, 0.6425], ["O", 0.3172, 0.4904, 0.3561], ["O", 0.7842, 0.146, 0.9913], ["O", 0.7315, 0.7768, 0.3006], ["O", 0.2927, 0.0623, 0.9549], ["O", 0.9574, 0.6663, 0.1019], ["Hf", 0.7287, 0.5366, 0.7128], ["Hf", 0.8678, 0.0934, 0.3121], ["O", 0.428, 0.8085, 0.9785], ["O", 0.6994, 0.1826, 0.2328], ["Hf", 0.3383, 0.2407, 0.1447], ["O", 0.7389, 0.6802, 0.0571], ["O", 0.5453, 0.0376, 0.9649]]}, "structure_after_r2scan": {"lattice_angstrom": [[11.18, 0.024, 0.179], [0.024, 11.56, -0.023], [0.179, -0.023, 11.183]], "sites_fractional": [["O", 0.2541, 0.0823, 0.1918], ["O", 0.2348, 0.0969, 0.7425], ["O", 0.3496, 0.6527, 0.6626], ["O", 0.7099, 0.6351, 0.555], ["O", 0.8465, 0.3745, 0.0792], ["O", 0.5207, 0.2071, 0.5326], ["O", 0.041, 0.9883, 0.7546], ["Hf", 0.8412, 0.2719, 0.5765], ["O", 0.8994, 0.5098, 0.638], ["O", 0.1694, 0.489, 0.6287], ["O", 0.6283, 0.2587, 0.8907], ["O", 0.2203, 0.8935, 0.0554], ["O", 0.2633, 0.8323, 0.7821], ["O", 0.8249, 0.3915, 0.4411], ["Hf", 0.5531, 0.7087, 0.0717], ["O", 0.9261, 0.2618, 0.2687], ["Hf", 0.9253, 0.5291, 0.4563], ["Hf", 0.5134, 0.6672, 0.5581], ["O", 0.8176, 0.9878, 0.1695], ["O", 0.1513, 0.3043, 0.7895], ["O", 0.3897, 0.4359, 0.1066], ["Hf", 0.3764, 0.1171, 0.6046], ["Hf", 0.5494, 0.1719, 0.3521], ["Hf", 0.8953, 0.7023, 0.9319], ["Hf", 0.6108, 0.1748, 0.0672], ["O", 0.5482, 0.5236, 0.6786], ["Hf", 0.5264, 0.4107, 0.9554], ["O", 0.0772, 0.0664, 0.5266], ["O", 0.9085, 0.4988, 0.2699], ["Ga", 0.1121, 0.0118, 0.1419], ["Hf", 0.7702, 0.3652, 0.2493], ["Hf", 0.3911, 0.7076, 0.8393], ["O", 0.4847, 0.6305, 0.2064], ["O", 0.1842, 0.2746, 0.3207], ["O", 0.9114, 0.3158, 0.786], ["O", 0.6848, 0.5241, 0.2479], ["Ga", 0.0488, 0.3651, 0.2635], ["O", 0.3721, 0.3936, 0.5923], ["O", 0.6503, 0.0113, 0.7338], ["O", 0.2556, 0.5793, 0.8599], ["Hf", 0.0801, 0.1703, 0.678], ["O", 0.6147, 0.3441, 0.3723], ["Ga", 0.5756, 0.1169, 0.8231], ["O", 0.2389, 0.2108, 0.5395], ["O", 0.814, 0.8817, 0.9076], ["Ga", 0.8633, 0.0055, 0.0034], ["O", 0.5411, 0.7618, 0.7392], ["O", 0.4386, 0.2443, 0.0049], ["O", 0.0234, 0.3106, 0.5786], ["Hf", 0.5515, 0.3852, 0.5478], ["Hf", 0.4993, 0.4702, 0.2727], ["Hf", 0.8147, 0.6396, 0.2135], ["Ga", 0.6817, 0.9119, 0.2301], ["O", 0.4785, 0.1145, 0.1809], ["O", 0.7994, 0.8523, 0.6174], ["O", 0.3677, 0.7485, 0.4694], ["O", 0.4437, 0.1798, 0.7576], ["Hf", 0.2264, 0.3837, 0.4774], ["O", 0.2156, 0.2941, 0.0264], ["O", 0.3705, 0.3963, 0.8551], ["Hf", 0.1188, 0.7519, 0.098], ["Hf", 0.0316, 0.4428, 0.7428], ["O", 0.249, 0.6307, 0.0971], ["O", 0.0464, 0.077, 0.2859], ["O", 0.384, 0.079, 0.4099], ["O", 0.4955, 0.5926, 0.9417], ["Hf", 0.9448, 0.9604, 0.6037], ["Ga", 0.215, 0.567, 0.2579], ["O", 0.0289, 0.0343, 0.0022], ["O", 0.5841, 0.8113, 0.481], ["O", 0.9043, 0.9406, 0.4202], ["O", 0.0383, 0.8747, 0.2023], ["O", 0.3689, 0.9448, 0.589], ["Hf", 0.1942, 0.0966, 0.387], ["O", 0.8977, 0.1228, 0.6596], ["Ga", 0.7529, 0.7747, 0.4702], ["O", 0.6064, 0.356, 0.1126], ["Hf", 0.0522, 0.8302, 0.376], ["O", 0.0528, 0.7958, 0.9312], ["O", 0.5181, 0.5306, 0.4458], ["Hf", 0.6955, 0.8516, 0.7659], ["O", 0.7716, 0.685, 0.8006], ["O", 0.2117, 0.9151, 0.405], ["O", 0.1302, 0.6961, 0.291], ["O", 0.6969, 0.4604, 0.881], ["O", 0.0844, 0.4686, 0.4039], ["Hf", 0.4053, 0.9619, 0.079], ["O", 0.9056, 0.6978, 0.4063], ["O", 0.1337, 0.4586, 0.1615], ["Hf", 0.2537, 0.8115, 0.5969], ["O", 0.9774, 0.5555, 0.8669], ["Hf", 0.1627, 0.9514, 0.8782], ["O", 0.4207, 0.2971, 0.3008], ["O", 0.3967, 0.8797, 0.2348], ["O", 0.5895, 0.8769, 0.1074], ["O", 0.0734, 0.8191, 0.5668], ["O", 0.7847, 0.1604, 0.4554], ["Hf", 0.2483, 0.4724, 0.0105], ["Hf", 0.4371, 0.9016, 0.3989], ["Hf", 0.8018, 0.3193, 0.9262], ["Hf", 0.2974, 0.2202, 0.8729], ["O", 0.6002, 0.996, 0.3478], ["Ga", 0.3129, 0.4934, 0.7173], ["O", 0.6991, 0.3588, 0.6474], ["O", 0.3148, 0.4909, 0.3538], ["O", 0.7855, 0.1453, 0.9844], ["O", 0.7356, 0.7775, 0.2969], ["O", 0.2938, 0.0616, 0.9525], ["O", 0.9566, 0.6701, 0.0993], ["Hf", 0.7255, 0.5386, 0.7144], ["Hf", 0.8671, 0.0966, 0.3111], ["O", 0.4294, 0.8103, 0.9761], ["O", 0.7043, 0.1847, 0.2308], ["Hf", 0.3308, 0.2412, 0.1601], ["O", 0.7348, 0.6767, 0.0539], ["O", 0.5458, 0.0422, 0.9668]]}, "run_times": ["r²SCAN and HSE06 on the channel's crystal in our DFT code (8 atoms): 8 s on 16 vCPUs (Intel Xeon).", "melt, quench and vibrations of the glass with PET-MAD, 6 runs (116 atoms): 2,748 to 3,529 s each on 4 vCPUs (AMD EPYC).", "r²SCAN relaxation of the glass in our DFT code, 6 runs (116 atoms): 183 to 1,103 s each on 16 vCPUs (AMD EPYC).", "levels of the glass in our DFT code, once with HSE06 and twice with dielectric-dependent PBE0, 6 runs (116 atoms): 951 to 1,694 s each on 16 vCPUs (AMD EPYC).", "melt and quench of the insulator on the channel with PET-MAD, 10 runs (267 atoms): 1,238 to 2,472 s each on 16 vCPUs (AMD EPYC).", "r²SCAN relaxation of the stack in our DFT code, 10 runs (363 atoms): 192 to 507 s each on 16 vCPUs (AMD EPYC)."]}